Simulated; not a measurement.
{"formula": "RbMg4Mn6O15", "space_group": "Im-3m", "property": "relaxed structure and formation energy", "method": {"name": "r²SCAN+U (U = 1.7 eV on Mn)", "program": "dft", "known_error": "On oxides and halides with a U in our tests, it missed measured formation enthalpies by 0.03 eV per atom and volumes by 1% on average. Its competing phases and elements may have used one too. Put on one zero, their energies agreed within 0.13 meV per atom in nine of ten, but about one magnetic run in fifty ended in another state."}, "notes": ["A learned potential took the relaxation's first steps, and DFT finished it. No distortion of lower symmetry was looked for, except any that an order of spins or orbitals brings, so the crystal may be unstable against one.", "The hull is built from a list of measured and predicted phases of these elements, in the same method. Most of those were relaxed by a learned potential and then loosely by DFT, which in a few left the potential's cell as it was.", "The energies of the metals with a U, and of O₂, F₂ and Cl₂, each have a shift that is fitted to measured formation enthalpies.", "A label such as O1 counts that element's sites, in the structure's order.", "The formation energy is relative to bcc Rb, hcp Mg, Mn's fitted energy and O₂'s fitted energy.", "Our list of phases has no other structure of this formula, so none was compared.", "r²SCAN+U can choose the wrong magnetic order, or give one to a crystal that really has none."], "caution": "Some of these results are doubtful; see the notes after them.", "structure": {"cell": {"a": 8.29}, "sites": [["Rb", "2a", 0, 0, 0], ["Mg", "8c", 0.25, 0.25, 0.25], ["Mn", "12d", 0.25, 0, 0.5], ["O", "6b", 0, 0.5, 0.5], ["O", "24h", 0, 0.2697, 0.2697]], "relaxed_in": "r²SCAN+U (U = 1.7 eV on Mn)", "before_relaxation": {"source": "a calculated one from the Materials Cloud three-dimensional crystals database, as copied in the data set Massive Atomic Diversity", "space_group": "Im-3m", "cell": {"a": 8.239}, "sites": [["Rb", "2a", 0, 0, 0], ["Mg", "8c", 0.25, 0.25, 0.25], ["Mn", "12d", 0.25, 0, 0.5], ["O", "6b", 0, 0.5, 0.5], ["O", "24h", 0, 0.2698, 0.2698]]}}, "values": {"formation_energy_eV_per_atom": -2.343, "energy_above_hull_meV_per_atom": 0, "band_gap_eV": 0.0, "states_at_fermi_level_per_eV_per_atom": 0.04, "unenhanced_sommerfeld_coefficient_mJ_per_K2_per_mol_of_atoms": 0.11, "density_g_per_cm3": 4.39, "volume_Å3_per_atom": 10.96, "magnetic_order": "ferromagnetic", "kind_of_order_is_decided_in_this_method": true, "net_moment_μB_per_formula_unit": 21.0, "dimensions_of_bonding": 3, "is_polar": false, "nearest_neighbours_Å": {"Mn–O": 1.92, "Mg–O": 2.09, "Rb–O": 3.16}, "neighbours": {"Rb": "12 O at 3.16 Å [RbO₁₂ cuboctahedron]", "Mg": "6 O at 2.09 Å [MgO₆ octahedron, angles 81 to 99°]", "Mn": "6 O (4 at 1.92 and 2 at 2.07 Å) [MnO₆ octahedron, angles 85 to 95°]", "O1": "4 Mn at 2.07 Å", "O2": "2 Mn at 1.92 Å, 2 Mg at 2.09 Å and 1 Rb at 3.16 Å"}, "shortest_distances_of_other_pairs_Å": {"Mg–Mn": 2.93, "Mn–Mn": 2.93, "Rb–Mg": 3.59}, "lowest_mixture_of_other_formulas": [{"formula": "Mg2MnO4", "space_group": "P4_122", "share_of_atoms": 0.404, "formation_energy_eV_per_atom": -2.598, "structure_is_by_analogy": true}, {"formula": "MgMn2O4", "space_group": "I4_1/amd", "share_of_atoms": 0.269, "formation_energy_eV_per_atom": -2.335, "structure_is_from": "the Materials Project"}, {"formula": "RbMn2O4", "space_group": "Pmmn", "share_of_atoms": 0.236, "formation_energy_eV_per_atom": -1.985, "structure_is_by_analogy": true}, {"formula": "RbMn6O12", "space_group": "P-1", "share_of_atoms": 0.091, "formation_energy_eV_per_atom": -1.944, "structure_is_from": "the Materials Project"}], "energy_above_that_mixture_meV_per_atom": -21}, "notes_on_the_results": {"notes": ["The states at the Fermi level are averaged over about 0.1 eV. Its bands overlap so little that this average may be what gives it most of them, so they and the Sommerfeld coefficient are only rough.", "Through its 6 O, Mg shares edges with 6 Mn, and corners with 6 Mg (Mg–O–Mg 167°). Through its 6 O, Mn shares edges with 4 Mg and 4 Mn, and corners with 2 Mn (Mn–O–Mn 180°). That count leaves out Rb.", "The relaxed crystal is itself among the listed phases, one from OQMD.", "Occupations of the d shells' natural orbitals, out of 1 for each spin, with U = 1.7 eV on Mn: Mn, majority 1.00, 0.99 × 2, 0.77, 0.50 and minority 0.28, 0.20, 0.10, 0.09 × 2.", "The electrons with a U may settle in several states, and this is the lowest that a search found in this cell.", "Any gap is under 0.05 eV, as the valence and conduction bands touch or nearly do.", "The crystal comes out as a metal with its U, which suits insulators: a U favours moments, and an order of charges or orbitals that would open a gap can be missed."]}, "run_times": {"relaxation_and_ground_state": ["The learned potential PET-OMat, first guess at the structure, which DFT may not use (26 atoms): 8 s on 4 vCPUs (Intel Xeon).", "r²SCAN+U single point, 7 runs (26 atoms, spin-polarised): from 12 s (3×3×3 k-mesh, light settings) to 35 s (4×4×4 k-mesh, light settings) on 4 vCPUs (AMD EPYC), summing to 2.2 min.", "r²SCAN+U single point, 7 runs (spin-polarised): from 13 s (26 atoms, 6×6×6 k-mesh) to 32 s (52 atoms, 108 k-points) on 16 vCPUs (AMD EPYC), summing to 2.4 min.", "r²SCAN+U search for the lowest filling of the orbitals, 2 runs (26 atoms, 2×2×2 k-mesh, spin-polarised, light settings): 9 to 11 s each on 4 vCPUs (AMD EPYC).", "r²SCAN+U relaxation, 3 runs (spin-polarised): from 14 s (26 atoms, 4×4×4 k-mesh, 4 steps) to 1.7 min (52 atoms, 108 k-points, 7 steps) on 16 vCPUs (AMD EPYC), summing to 2.9 min.", "r²SCAN+U single point with band energies, 6 runs (26 atoms, 6×6×6 k-mesh, spin-polarised): from 14 s (bands at 21 k-points) to 33 s (bands at 110 k-points) on 16 vCPUs (AMD EPYC), summing to 1.9 min.", "Together these used 2.1 vCPU-hours."]}}